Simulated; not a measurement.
{"formula": "Ba8InGa2", "space_group": "Imm2", "property": "relaxed structure and formation energy", "method": {"name": "r²SCAN", "program": "dft", "known_error": "On alloys and other crystals with few anions or none in our tests, it missed measured formation enthalpies by 0.05 eV per atom and volumes by 1.5% on average. Its competing phases and elements may have used any of our builds. Put on one zero, their energies agreed within 0.13 meV per atom in nine of ten, but about one magnetic run in fifty ended in another state."}, "notes": ["A learned potential took the relaxation's first steps, and DFT finished it. No distortion of lower symmetry was looked for, except any that an order of spins or orbitals brings, so the crystal may be unstable against one.", "The hull is built from a list of measured and predicted phases of these elements, in the same method. Most of those were relaxed by a learned potential and then loosely by DFT, which in a few left the potential's cell as it was.", "The states at the Fermi level are averaged over about 0.1 eV.", "A label such as Ba1 counts that element's sites, in the structure's order.", "The formation energy is relative to bcc Ba, tetragonal In and α-Ga.", "Our list of phases has no other structure of this formula, so none was compared."], "caution": "Some of these results are doubtful; see the notes after them.", "values": {"formation_energy_eV_per_atom": -0.299, "energy_above_hull_meV_per_atom": 11, "cohesive_energy_eV_per_atom": 2.51, "band_gap_eV": 0.0, "states_at_fermi_level_per_eV_per_atom": 0.64, "unenhanced_sommerfeld_coefficient_mJ_per_K2_per_mol_of_atoms": 1.5, "density_g_per_cm3": 4.6, "volume_Å3_per_atom": 44.36, "magnetic_order": "ferromagnetic", "kind_of_order_is_decided_in_this_method": false, "net_moment_μB_per_formula_unit": 1.16, "dimensions_of_bonding": 3, "is_polar": true, "nearest_neighbours_Å": {"Ba–Ga": 3.43, "Ba–In": 3.45}, "neighbours": {"Ba1": "1 In at 3.45 Å and 10 Ba (2 at 3.86, 6 at 4.27 and 2 at 4.35 Å)", "Ba2": "2 Ga at 3.43 Å (129° apart), 2 In at 3.79 Å and 8 Ba (2 at 3.86, 2 at 4.03 and 4 at 4.38 Å)", "Ba3": "3 Ga (2 at 3.61 and 1 at 4.23 Å), 1 In at 3.62 Å and 9 Ba at 3.93 to 4.55 Å", "Ba4": "3 Ga (1 at 3.53 and 2 at 3.64 Å) and 8 Ba at 3.93 to 4.56 Å", "Ba5": "1 Ga at 3.43 Å, 2 In at 3.79 Å and 9 Ba at 3.98 to 4.56 Å", "In": "9 Ba (1 at 3.45, 2 at 3.62 and 6 at 3.79 Å)", "Ga": "8 Ba (7 at 3.43 to 3.64 and 1 at 4.23 Å)"}, "lowest_mixture_of_other_formulas": [{"formula": "Ba8Ga7", "space_group": "P2_13", "share_of_atoms": 0.39, "formation_energy_eV_per_atom": -0.468, "structure_is_from": "the Materials Project"}, {"formula": "Ba28In11", "space_group": "Imm2", "share_of_atoms": 0.322, "formation_energy_eV_per_atom": -0.395, "structure_is_by_analogy": true}, {"formula": "Ba", "share_of_atoms": 0.288}], "energy_above_that_mixture_meV_per_atom": 11}, "structure": {"cell": {"a": 5.98, "b": 19.861, "c": 8.218}, "sites": [["Ba", "2a", 0, 0, 0], ["Ba", "2b", 0, 0.5, 0.2023], ["Ba", "4d", 0, 0.1587, 0.6357], ["Ba", "4d", 0, 0.211, 0.0969], ["Ba", "4d", 0, 0.3985, 0.7775], ["In", "2a", 0, 0, 0.4192], ["Ga", "4d", 0, 0.3443, 0.3819]], "relaxed_in": "r²SCAN", "before_relaxation": {"source": "a calculated one from the Alexandria database", "space_group": "Imm2", "cell": {"a": 6.034, "b": 19.723, "c": 8.312}, "sites": [["Ba", "2a", 0, 0, 0], ["Ba", "2b", 0, 0.5, 0.1972], ["Ba", "4d", 0, 0.1582, 0.6292], ["Ba", "4d", 0, 0.2112, 0.0896], ["Ba", "4d", 0, 0.3959, 0.7751], ["In", "2a", 0, 0, 0.4142], ["Ga", "4d", 0, 0.3421, 0.3783]]}}, "notes_on_the_results": {"notes": ["A rougher run with slight opposed spins ended close enough in energy to parallel spins that those may not be the lowest, so the kind of order isn't decided.", "DFT often gives a metal weak moments that the real one lacks, so this one's may not be real."]}, "run_times": {"relaxation_and_ground_state": ["The learned potential PET-MAD, first guess at the structure, which DFT may not use (11 atoms): 12 s on 4 vCPUs (AMD EPYC).", "r²SCAN single point, 3 runs (11 atoms): from 19 s (72 k-points, light settings) to 44 s (72 k-points, spin-polarised, light settings) on 4 vCPUs (Intel Xeon), summing to 1.8 min.", "r²SCAN single point, 7 runs (spin-polarised, light settings): from 25 s to 1.7 min (both of those: 22 atoms, 36 k-points) on 16 vCPUs, summing to 6.2 min.", "r²SCAN relaxation, 4 runs (11 atoms): from 25 s (96 k-points, 6 steps) to 1.9 min (200 k-points, spin-polarised, 4 steps) on 16 vCPUs (Intel Xeon), summing to 3.8 min.", "r²SCAN single point with band energies (11 atoms, 200 k-points, bands at 108 k-points, spin-polarised): 1.7 min on 16 vCPUs (Intel Xeon).", "Together these used 3.2 vCPU-hours."]}}